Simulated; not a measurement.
{"series": "CH4* → CH3* + H* on Al₃Sc(111)", "what_changes": "the layer that covers the face", "about": "These values are gathered from the members' own records, and the series may have further members that aren't given here. A pair of members is compared in the methods that have both. The methods disagree on it if two put it in opposite orders, each by more than any stated margin, and it's otherwise too close to tell if one is within that margin. Signs are counted likewise. A percentage is null where the mean size is within the margin. Agreement between methods doesn't show that they're right.", "quantities": [{"quantity": "the top above the free molecule, in eV", "methods_and_checks": ["Plane-wave PAW DFT. rev-vdW-DF2 made the structures and vibrations, from starts that learned potentials proposed, and r²SCAN+rVV10, optB88-vdW and RPBE are single points on those structures. optB88-vdW is close kin to rev-vdW-DF2, so their agreement shows little. RPBE has no dispersion, so it binds large fragments too weakly, to the slab and to each other. A star marks what is adsorbed. Energies are electronic, with no zero-point energy unless they say so. PET-MAD ran with D3 dispersion. A covered cell keeps its whole layer, and no barrier to getting through that is counted. Against 15 barriers of small molecules on Ru, Rh, Ir and NiAl, derived from measurements (three are those of functionals that match molecular beams, one of them RPBE), the mean absolute error was 0.41 eV (46% of the mean size) in rev-vdW-DF2, 0.50 (55%) in r²SCAN+rVV10, 0.35 (39%) in optB88-vdW and 0.16 (18%) in RPBE. On average rev-vdW-DF2 put the 7 from the gas 0.56 eV (77%) too low, the 5 splittings on the surface 0.29 eV (31%) too low and the 3 recombinations 0.28 eV (22%) too high. In rev-vdW-DF2, 29 differences between them of over 0.2 eV (0.87 on average) were 58% off, and 86% had the right sign. So rev-vdW-DF2 missed our pass mark (0.2 eV and 25%, with differences under 50% off and 85% right in sign). RPBE met it. Trends between faces are barely tested. No measured case had a halogen, a precursor or a large ligand, or was on Mo or a silicide. That check is of clean faces. Among spectators only two values were checked, water's binding among O on Ru and CO's barrier to burning among O on Rh (with 0.44 of a layer, against the measured 0.5), and the mean absolute error was 0.18 eV (20% of the mean size) in rev-vdW-DF2, 0.33 (37%) in r²SCAN+rVV10, 0.18 (21%) in optB88-vdW and 0.27 (30%) in RPBE. These are too few for a pass."], "members": [{"member": "none", "rev-vdW-DF2": 1.18, "r²SCAN+rVV10": 1.25, "optB88-vdW": 1.16, "RPBE": 1.65}, {"member": "CH3*, 10 in the cell, or 8.6 a nm²", "rev-vdW-DF2": 1.86, "r²SCAN+rVV10": 1.89, "optB88-vdW": 1.79, "RPBE": 2.56}], "agreement": {"margin": 0.05, "all methods but RPBE": {"on_each_member's_sign": {"agree": 2, "disagree": 0}, "on_each_pair's_order": {"agree": 1, "disagree": 0}}, "all methods": {"on_each_member's_sign": {"agree": 2, "disagree": 0}, "on_each_pair's_order": {"agree": 1, "disagree": 0}}, "r²SCAN+rVV10 against rev-vdW-DF2": {"on_each_member's_sign": {"agree": 2, "disagree": 0}, "on_each_pair's_order": {"agree": 1, "disagree": 0}, "mean_difference": 0.05, "mean_absolute_difference_as_percent_of_the_mean_size": 3.3, "mean_absolute_difference_in_changes_between_members_as_percent_of_their_mean_size": 5.9}, "optB88-vdW against rev-vdW-DF2": {"on_each_member's_sign": {"agree": 2, "disagree": 0}, "on_each_pair's_order": {"agree": 1, "disagree": 0}, "mean_difference": -0.045, "mean_absolute_difference_as_percent_of_the_mean_size": 3.0, "mean_absolute_difference_in_changes_between_members_as_percent_of_their_mean_size": 7.4}, "RPBE against rev-vdW-DF2": {"on_each_member's_sign": {"agree": 2, "disagree": 0}, "on_each_pair's_order": {"agree": 1, "disagree": 0}, "mean_difference": 0.585, "mean_absolute_difference_as_percent_of_the_mean_size": 38.5, "mean_absolute_difference_in_changes_between_members_as_percent_of_their_mean_size": 33.8}}}]}